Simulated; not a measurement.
{"film": "amorphous InGaZnO₄", "defect": "one H in an oxygen vacancy", "method": "Plane-wave PAW DFT in VASP 6.6.1, with the potentials In_d, Ga_d_GW, Zn, O and H, at 450 eV, in a periodic amorphous cell of about 72 metal atoms, made self-consistent at the one k-point (¼, ¼, ¼). Each run begins with a rough one in PBEsol, which in a charged cell gives a BRMIX warning, as it starts from neutral atoms. Every run is a single point at a structure that r²SCAN relaxed in our DFT code, in a cell that a learned potential had quenched. A defect's structure is a minimum from a search about one site. It needn't be the lowest there, nor its charge the stable one. The cell has one defect for about 100 O, and a uniform background cancels any charge. Its O are matched to the perfect film's by the least movement, which also names any vacant site, and a distance from the defect is from the nearest of that site and its H. r²SCAN and LAK are meta-GGAs, and HSE06 is a screened hybrid. A shift is a core electron's binding energy, as XPS sees it, less its element's mean in the perfect cell. An initial-state shift has no hole, and is that of the depth of r²SCAN's 1s level, for the metals too. A shift with the hole comes from the cost in total energy of taking an electron from one atom's O 1s, In 3d, Ga 2p or Zn 2p shell and out of the cell, while the valence electrons relax, without spin, and the atoms and the other core electrons are held. That cost less the 1s level's depth is set against its mean over eight O, or two atoms of that metal, drawn at random from the perfect cell, and the difference is added to the initial-state shift. A defect's cell is aligned with the perfect one on the levels of the half of the atoms that lie furthest from the defect. The atoms described are any hydroxyl's O, the nearest metal to any H on metal and, where electrons are trapped, the nearby metal or pair of metals whose spheres gain most s electrons in r²SCAN. Beside an H, those must also match the metals that hold the electrons in our DFT code. If that leaves no O or no metal, the most changed one is added, which is that within 4 Å whose 1s level the defect moves most, up or down. In, Ga and Zn count as bonded to O within 2.65, 2.35 and 2.5 Å, and to H within 2.45, 2.2 and 2.25, and H to O within 1.3.", "film's_making": "The film is modelled by 8 cubic, periodic and stoichiometric cells of 168 atoms, with no surface and no hydrogen of their own. A learned potential cooled each from a melt, at 10 K/ps from 1,900 to 700 K, at no pressure. r²SCAN relaxed the cells to zero pressure, though a cube keeps a shear stress of about 1 GPa, and aged them: it put a vacancy (neutral, and +2) or a proton at each O, or a hydride beside each metal atom, relaxed, undid that and relaxed again, and kept any form that was over 0.04 eV lower with no O–O or metal–metal bond. A wider search can still find lower ones. A sputtered or ALD film isn't made so, and its structure may differ.", "known_errors": "An initial-state shift can have the wrong sign beside a defect: in our first 450 or so defects, r²SCAN's hole added 0.4 to 1.0 eV at a hydroxyl, and took 0.3 to 1.0 eV from a metal with trapped electrons, 0.2 ± 0.1 from a hydride's metal and 0.1 ± 0.2 from an O beside a vacancy. Beside a charged defect that was alone, with no free carriers, the shifts would be roughly 0.2 eV higher for each positive charge and lower for each negative one, which can be 100% of them, and that isn't added. The few drawn atoms leave the zero of the shifts with a hole unsure by about 0.04 eV, or 8% of a shift of 0.5 eV. In five defects' cells, a cutoff of 600 eV or four k-points moved r²SCAN's shifts by at most 0.01 eV, or 2% of their mean size. Between gases, such shifts were within about 5% of those of PySCF with all electrons, though each metal had only two or three gases. No larger cell was tried, and no second code has repeated a film.", "lab_check": "Against hydroxyls' measured O 1s shifts in eight crystalline hydroxides and oxyhydroxides, r²SCAN's were 14% (0.16 eV) off on average, mostly too small, which passes our bar of 25%. LAK's and HSE06's were 12% off. In amorphous InGaZnO₄, ZnGa₂O₄ and ZnAl₂O₄, seven separations of O 1s from a metal's line, less the same in that metal's own oxide, were 92% (0.23 eV) off in r²SCAN, which misses that bar, though the sources themselves scatter by 0.1 to 0.3 eV. The shifts of metal–metal bonds in GaSe and InSe had the right sign and were 33% too small, but are too few for a test. No shift at a vacancy or a hydride was checked.", "series": "XPS shifts: single H atoms in oxygen vacancies in amorphous InGaZnO₄", "cell": {"name": "cell 4, site 92, from a later search", "atoms_with_no_defect": "In24 Ga24 Zn24 O96", "side_Å": 12.96, "film's_density_g/cm³": 5.84}, "charge": "−1", "hydrogen_is": "H on metal", "metals_about_the_vacant_site_in_the_perfect_film": "In3Zn", "atoms_within_4_Å_of_the_defect_or_described_below,_by_their_numbers_in_this_cell,_xyz_in_Å": "the vacant site: -0.35 -1.04 -1.26; H 167: 0.00 0.00 0.00; In 16: 1.23 -0.56 -1.46; Zn 64: -1.60 -0.45 -0.28; In 23: -1.31 -1.44 -3.03; In 10: -0.12 -3.28 -0.11; O 144: 1.42 -2.84 -1.49; O 152: -1.88 -2.24 0.65; Zn 48: -1.17 2.01 1.42; O 166: -2.96 -0.32 -1.75; O 114: -2.50 0.55 1.12; O 87: 1.68 1.40 -1.91; O 136: 0.41 1.58 2.43; O 148: 3.00 -0.50 0.04; O 125: 0.98 -2.49 1.54; O 96: -0.52 3.19 0.04; O 130: 1.94 -0.65 -3.64; O 146: -1.82 -4.06 -1.29; O 153: -0.33 -3.17 -4.03; In 9: 1.49 3.14 -0.85; O 104: -1.20 -0.25 -4.69; Ga 35: 1.00 -3.89 -3.04; In 17: -0.08 0.22 3.88; In 20: 2.98 -1.92 1.64; Ga 40: -3.25 -3.37 -0.02; Zn 68: 3.64 1.12 0.95; O 77: -1.52 -1.16 3.45", "about_this_form": ["In r²SCAN this form's highest filled level lies over the conduction edge or within 0.3 eV of it, so in a larger cell the band may take its electrons.", "Its H is bonded as at charge +1, and metals nearby trap the two further electrons. Except in Ga-rich films with no In, such forms nearly always lie over their site's form at +1 in HSE06, even with the Fermi level at the conduction edge."], "atoms": [{"line": "O 1s of atom 144", "is": "the most changed O within 4 Å", "neighbours_(and_how_many_O_each_metal_has)": "Ga at 1.92 Å (4 O), In at 2.12 Å (5 O), Zn at 2.19 Å (4 O), In at 2.29 Å (4 O)", "from_the_defect_Å": 2.54, "in_the_perfect_film": "Ga at 1.89 Å (4 O), Zn at 2.12 Å (4 O), In at 2.16 Å (6 O), In at 2.25 Å (5 O)", "moved_from_there_Å": 0.14, "initial-state_shift_in_r²SCAN_eV": 0.63, "of_which_the_change_from_the_perfect_film_eV": 0.34, "shift_with_the_hole_eV": {"r²SCAN": 0.2, "LAK": 0.16, "HSE06": 0.18}}, {"line": "Zn 2p of atom 64", "is": "the nearest metal to an H on metal", "neighbours": "O at 1.94, 2.01 and 2.04 Å; H at 1.68 Å; nearest metal In at 2.94 Å", "from_the_defect_Å": 1.68, "in_the_perfect_film": "O at 1.85, 1.91, 1.99 and 2.11 Å; nearest metal In at 2.97 Å", "moved_from_there_Å": 0.25, "initial-state_shift_in_r²SCAN_eV": 0.45, "of_which_the_change_from_the_perfect_film_eV": 0.41, "shift_with_the_hole_eV": {"r²SCAN": -0.17, "LAK": -0.27, "HSE06": -0.23}}, {"line": "In 3d of atom 23", "is": "a metal with a share of the trapped electrons", "neighbours": "O at 2.04, 2.20, 2.23 and 2.37 Å; nearest metal Zn at 2.94 Å", "from_the_defect_Å": 2.05, "in_the_perfect_film": "O at 2.04, 2.14, 2.15, 2.18, 2.22 and 2.45 Å; nearest metal Ga at 2.95 Å", "moved_from_there_Å": 0.24, "s_electrons_gained_in_r²SCAN": 0.2, "initial-state_shift_in_r²SCAN_eV": -0.08, "of_which_the_change_from_the_perfect_film_eV": -0.06, "shift_with_the_hole_eV": {"r²SCAN": -0.85, "LAK": -0.81, "HSE06": -0.93}}], "other_atoms_within_4_Å": {"columns": "the atom (and its neighbours), its distance from the defect in Å, its initial-state shift in r²SCAN, and the change in that from the perfect film, in eV", "rows": ["In 16 (4 O and 1 H, was 5 O) 1.67 0.71 0.45", "In 10 (5 O, was 6 O) 2.53 0.10 0.23", "O 152 (In2GaZn) 2.72 -0.06 0.26", "Zn 48 (4 O) 2.73 -0.40 -0.04", "O 166 (In2Zn2) 2.74 0.19 -0.17", "O 114 (InZn3) 2.80 -0.34 -0.23", "O 87 (In3) 2.90 -0.67 0.05", "O 136 (In2Zn) 2.93 -0.35 -0.03", "O 148 (In2Zn2) 3.04 0.47 -0.12", "O 125 (In3) 3.09 -0.46 -0.04", "O 96 (InGaZn) 3.24 -0.01 -0.01", "O 130 (In3Ga) 3.32 0.14 -0.12", "O 146 (InGa2, was In2Ga2) 3.36 -0.01 -0.15", "O 153 (In2Ga) 3.50 -0.35 -0.19", "In 9 (5 O) 3.58 -0.40 0.01", "O 104 (In3) 3.62 -0.56 -0.14", "Ga 35 (4 O) 3.62 -0.07 0.03", "In 17 (4 O) 3.89 -0.08 0.04", "In 20 (5 O) 3.91 0.16 0.06", "Ga 40 (5 O) 3.92 -0.01 -0.03", "Zn 68 (4 O) 3.92 -0.01 -0.02", "O 77 (In2Ga) 3.94 0.00 0.16"]}, "initial-state_shifts_in_r²SCAN_of_the_cell's_95_O": {"mean_change_from_the_perfect_film_of_the_14_within_4_Å_eV": -0.03, "greatest_eV": {"here": 1.09, "at_the_same_sites_in_the_perfect_film": 1.13}, "number_over_+0.8_eV": {"here": 1, "at_the_same_sites_in_the_perfect_film": 1}}, "rough_addition_to_the_shifts_beside_the_defect_if_it_were_alone,_with_no_background_or_free_carriers,_as_a_point_charge_in_the_film's_calculated_static_permittivity_eV": -0.2, "mean_seconds_for_one_hole_on_16_vCPUs,_with_the_last_two_starting_from_r²SCAN's_orbitals": {"the start in PBEsol": 281, "r²SCAN": 475, "LAK": 587, "HSE06": 3203}, "run_times": ["r²SCAN ground state, with core levels and field gradients, in VASP, 2 runs (168 atoms): 599 to 1,881 s each on 16 vCPUs (Intel Xeon).", "single points with a core hole in r²SCAN, then LAK, then HSE06, in VASP, 3 runs (168 atoms): 3,723 to 5,149 s each on 16 vCPUs (AMD EPYC).", "LAK ground state, with core levels and field gradients, in VASP (168 atoms): 680 s on 16 vCPUs (Intel Xeon).", "HSE06 ground state, with core levels and field gradients, in VASP (168 atoms): 4,456 s on 16 vCPUs (AMD EPYC)."]}